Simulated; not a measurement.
{"formula": "CuNiV4O12", "space_group": "C2", "property": "relaxed structure and formation energy", "method": {"name": "r²SCAN+U (U = 3 eV on Cu, 2.4 eV on Ni and 1 eV on V)", "program": "dft", "known_error": "On oxides, oxysalts and halides of mono- and divalent Cu in our tests, each left out of the fit of its elements' energies, it missed measured formation enthalpies by 0.02 eV per atom on average. Its competing phases and elements may have used one too. Put on one zero, their energies agreed within 0.13 meV per atom in nine of ten, but about one magnetic run in fifty ended in another state."}, "notes": ["A learned potential took the relaxation's first steps, and DFT finished it. No distortion of lower symmetry was looked for, except any that an order of spins or orbitals brings, so the crystal may be unstable against one.", "The hull is built from a list of measured and predicted phases of these elements, in the same method. Most of those were relaxed by a learned potential and then loosely by DFT, which in a few left the potential's cell as it was.", "The energies of the metals with a U, and of O₂, F₂ and Cl₂, each have a shift that is fitted to measured formation enthalpies.", "A label such as V1 counts that element's sites, in the structure's order.", "The formation energy is relative to Cu's fitted energy, Ni's fitted energy, V's fitted energy and O₂'s fitted energy.", "Our list of phases has no other structure of this formula, so none was compared.", "The relaxed crystal is itself among the listed phases, one from the Materials Project.", "In our tests on ten oxides and oxychlorides of divalent Cu, the gap in r²SCAN with a U missed measured ones by 0.4 eV on average, and was from 1.0 too narrow to 0.4 too wide.", "r²SCAN+U can choose the wrong magnetic order, or give one to a crystal that really has none.", "Where Cu is beyond divalent, the gap and the moments can be false: r²SCAN with a U gave both to LaCuO₃, whose films are paramagnetic metals (Wang et al., arXiv:2504.07369, 2025)."], "caution": "Some of these results are doubtful; see the notes after them.", "structure": {"cell": {"a": 9.777, "b": 8.771, "c": 5.823, "beta": 109.46}, "sites": [["Cu", "2a", 0, -0.0022, 0], ["Ni", "2b", 0, 0.8359, 0.5], ["V", "4c", 0.1997, 0.5063, 0.4836], ["V", "4c", 0.2051, 0.3233, 0.9919], ["O", "4c", 0.1107, 0.8375, 0.8905], ["O", "4c", 0.1205, 0.0027, 0.4224], ["O", "4c", 0.1352, 0.4246, 0.1878], ["O", "4c", 0.1421, 0.4015, 0.6978], ["O", "4c", 0.1436, 0.6838, 0.4709], ["O", "4c", 0.148, 0.1453, 0.9825]], "relaxed_in": "r²SCAN+U (U = 3 eV on Cu, 2.4 eV on Ni and 1 eV on V)", "before_relaxation": {"source": "a calculated one from the Materials Project", "space_group": "C2", "cell": {"a": 9.89, "b": 8.91, "c": 5.95, "beta": 109.06}, "sites": [["Cu", "2a", 0, 0, 0], ["Ni", "2b", 0, 0.8357, 0.5], ["V", "4c", 0.1988, 0.5055, 0.4836], ["V", "4c", 0.2046, 0.324, 0.9915], ["O", "4c", 0.11, 0.8392, 0.8934], ["O", "4c", 0.1204, 0.0014, 0.4228], ["O", "4c", 0.1348, 0.4241, 0.1891], ["O", "4c", 0.1412, 0.4024, 0.6993], ["O", "4c", 0.1432, 0.6842, 0.4714], ["O", "4c", 0.1471, 0.1444, 0.9827]]}}, "values": {"formation_energy_eV_per_atom": -2.041, "energy_above_hull_meV_per_atom": 8, "band_gap_eV": 1.93, "gap_is_direct": false, "least_direct_gap_eV": 2.11, "density_g_per_cm3": 3.65, "volume_Å3_per_atom": 13.08, "magnetic_order": "ferromagnetic", "kind_of_order_is_decided_in_this_method": false, "net_moment_μB_per_formula_unit": 3.0, "dimensions_of_bonding": 3, "is_polar": true, "nearest_neighbours_Å": {"V–O": 1.64, "Cu–O": 1.97, "Ni–O": 1.98}, "neighbours": {"Cu": "6 O (2 at 1.97, 2 at 2.00 and 2 at 2.35 Å) [CuO₆ octahedron, uneven bonds, angles 79 to 102°]", "Ni": "6 O (2 at 1.98, 2 at 2.02 and 2 at 2.17 Å) [NiO₆ octahedron, angles 83 to 96°]", "V1 and V2": "4 O at 1.64 to 1.79 Å [VO₄ tetrahedron]", "O1": "1 V at 1.70 Å, 1 Cu at 2.00 Å and 1 Ni at 2.17 Å", "O2": "1 V at 1.66 Å, 1 Ni at 2.02 Å (V–O–Ni 125°) and 1 Cu at 2.35 Å", "O3 and O4": "2 V at 1.75 to 1.79 Å (138 to 142° apart)", "O5": "1 V at 1.64 Å and 1 Ni at 1.98 Å (V–O–Ni 150°)", "O6": "1 V at 1.65 Å and 1 Cu at 1.97 Å (V–O–Cu 150°)"}, "shortest_distances_of_other_pairs_Å": {"Cu–Ni": 3.24, "Cu–V": 3.25, "Ni–V": 3.27, "V–V": 3.3}, "lowest_mixture_of_other_formulas": [{"formula": "CuV2O6", "space_group": "P-1", "share_of_atoms": 0.5, "formation_energy_eV_per_atom": -1.99, "structure_is_from": "the Materials Project"}, {"formula": "NiV2O6", "space_group": "P-1", "share_of_atoms": 0.5, "formation_energy_eV_per_atom": -2.107, "structure_is_from": "the Materials Project"}], "energy_above_that_mixture_meV_per_atom": 8}, "notes_on_the_results": {"notes": ["The lowest orders that were compared lie within 1 meV per magnetic atom of each other, so in this method the crystal would order only below about 10 K, if at all, unless other pairs of spins couple more strongly.", "The magnetic order is undecided, since the lowest states are too close to rank with confidence.", "Occupations of the d shells' natural orbitals, out of 1 for each spin, with U = 3 eV on Cu and 2.4 eV on Ni and 1 eV on V: Cu, majority 0.99 × 4, 0.98 and minority 0.99 × 3, 0.98, 0.28; Ni, majority 0.99 × 4, 0.98 and minority 0.99 × 3, 0.15, 0.11; V1, majority 0.37, 0.36, 0.32, 0.29 × 2 and minority 0.36, 0.35, 0.32, 0.29, 0.27; V2, majority 0.36 × 2, 0.33, 0.29 × 2 and minority 0.36, 0.34, 0.32, 0.29, 0.26.", "The electrons with a U may settle in several states, and this is the lowest that a search found in this cell.", "The band gap runs from the top of the valence bands at a point near k = (0, 0.29, 0.5) in the majority spin to the bottom of the conduction bands at the zone-boundary point k = (1, 0, 0) in the other. The least direct gap within one spin lies at Γ. Here k is in the reciprocal axes of the conventional cell."]}, "run_times": {"relaxation_and_ground_state": ["The learned potential PET-OMat, first guess at the structure, which DFT may not use (18 atoms): 13 s on 4 vCPUs (AMD EPYC).", "r²SCAN+U single point, 11 runs (18 atoms): from 14 s (45 k-points, light settings) to 41 s (45 k-points, spin-polarised) on 4 vCPUs (AMD EPYC), summing to 4.7 min.", "r²SCAN+U single point, 14 runs (spin-polarised): from 24 s (36 atoms, 24 k-points, light settings) to 6.0 min (72 atoms, 60 k-points) on 16 vCPUs (AMD EPYC), summing to 15 min.", "r²SCAN+U search for the lowest filling of the orbitals, 2 runs (18 atoms, 12 k-points, spin-polarised, light settings): 18 to 55 s each on 4 vCPUs (AMD EPYC).", "r²SCAN+U relaxation (18 atoms, 45 k-points, spin-polarised, 8 steps): 38 s on 16 vCPUs (AMD EPYC).", "r²SCAN+U single point with band energies, 3 runs (18 atoms, 240 k-points, spin-polarised): from 41 s (bands at 31 k-points) to 61 s (bands at 109 k-points) on 16 vCPUs (AMD EPYC), summing to 2.4 min.", "Together these used 5.2 vCPU-hours."]}}